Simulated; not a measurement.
{"formula": "La8CoIrPt2", "space_group": "P2/m", "property": "relaxed structure and formation energy", "method": {"name": "r²SCAN", "program": "our DFT code", "known_error": "On alloys and other crystals with few anions or none in our tests, it missed measured formation enthalpies by 0.05 eV per atom and volumes by 1.5% on average. Its competing phases and elements may have used any of our builds. Put on one zero, their energies agreed within 0.13 meV per atom in nine of ten, but about one magnetic run in fifty ended in another state."}, "notes": ["The values with spin–orbit coupling rest on a further run, with no atom moved. All the others leave it out. In our tests on six compounds, our DFT code and VASP differed by 0.01 eV per atom on average in the coupling's effect on the formation energy.", "The hull is built from a list of measured and predicted phases of these elements, in the same method. Most of those were relaxed by a learned potential and then loosely by DFT, which in a few left the potential's cell as it was.", "In our tests the cohesive energies of 22 transition metals missed by 0.4 eV per atom on average, and a compound carries its elements' errors in proportion.", "The states at the Fermi level are averaged over about 0.1 eV.", "A label such as La1 counts that element's sites, in the structure's order.", "The formation energy is relative to double hcp La, ferromagnetic fcc Co (lower in r²SCAN than its usual form), fcc Ir and fcc Pt.", "Our list of phases has no other structure of this formula, so none was compared.", "r²SCAN puts the magnetic metals Cr, Fe and Co too low in energy beside many of their compounds, so one that has been made can seem unstable, most of all where that element is among its competing phases. In our tests, the formation energies of CoSb, Co₂P, Zr₂Co, HfCo₂, FeGe, FeSi and Cr₃Si lay about 0.1 to 0.2 eV per atom above measured ones, but those of Pt's alloys with Cr or Fe (CrPt₃, FePt, FePt₃ and Fe₃Pt) lay about as far below."], "values": {"formation_energy_eV_per_atom": -0.578, "energy_above_hull_meV_per_atom": 79, "cohesive_energy_eV_per_atom": 5.13, "band_gap_eV": 0.0, "states_at_fermi_level_per_eV_per_atom": 0.7, "unenhanced_sommerfeld_coefficient_mJ_per_K2_per_mol_of_atoms": 1.64, "density_g_per_cm3": 7.46, "volume_Å3_per_atom": 32.5, "magnetic_order": "none", "formation_energy_with_spin_orbit_eV_per_atom": -0.563, "band_gap_with_spin_orbit_eV": 0.0, "states_at_fermi_level_with_spin_orbit_per_eV_per_atom": 0.7, "dimensions_of_bonding": 3, "is_polar": false, "nearest_neighbours_Å": {"La–Co": 2.74, "La–Ir": 2.86, "La–Pt": 2.88}, "neighbours": {"La1": "2 Pt at 2.89 Å, 1 Co at 2.93 Å and 6 La at 3.83 to 3.88 Å", "La2": "2 Pt at 2.88 Å, 1 Ir at 2.96 Å and 6 La at 3.79 to 3.97 Å", "La3": "1 Co at 2.74 Å, 1 Ir at 2.86 Å, 1 Pt at 3.12 Å and 5 La at 3.56 to 3.97 Å", "Co": "6 La (4 at 2.74 and 2 at 2.93 Å) [octahedron, angles 81 to 99°]", "Ir": "6 La (4 at 2.86 and 2 at 2.96 Å) [octahedron, angles 77 to 103°]", "Pt": "6 La (2 at 2.88, 2 at 2.89 and 2 at 3.12 Å) [octahedron, angles 80 to 101°]"}, "lowest_mixture_of_other_formulas": [{"formula": "La7Pt3", "space_group": "P6_3mc", "share_of_atoms": 0.556, "formation_energy_eV_per_atom": -0.844, "structure_is_from": "the Materials Project"}, {"formula": "La7Ir3", "space_group": "P6_3mc", "share_of_atoms": 0.278, "formation_energy_eV_per_atom": -0.635, "structure_is_from": "the Materials Project"}, {"formula": "LaCo", "space_group": "P6_3/mmc", "share_of_atoms": 0.167, "formation_energy_eV_per_atom": -0.07, "structure_is_from": "our own calculations"}], "energy_above_that_mixture_meV_per_atom": 79}, "structure": {"cell": {"a": 6.477, "b": 8.661, "c": 6.955, "beta": 91.5}, "sites": [["La", "2m", 0.3714, 0, 0.2486], ["La", "2n", 0.3772, 0.5, 0.2497], ["La", "4o", 0.1277, 0.2411, 0.7765], ["Co", "1a", 0, 0, 0], ["Ir", "1b", 0, 0.5, 0], ["Pt", "2l", 0.5, 0.2494, 0.5]], "relaxed_in": "r²SCAN", "before_relaxation": {"source": "a calculated one from the Alexandria database", "space_group": "P2/m", "cell": {"a": 6.792, "b": 8.507, "c": 6.898, "beta": 90.75}, "sites": [["La", "2m", 0.3437, 0, 0.2511], ["La", "2n", 0.3499, 0.5, 0.2526], ["La", "4o", 0.15, 0.2412, 0.7773], ["Co", "1a", 0, 0, 0], ["Ir", "1b", 0, 0.5, 0], ["Pt", "2l", 0.5, 0.2487, 0.5]]}}, "notes_on_the_results": {"notes": ["DFT reaches this structure both by itself and after a learned potential has taken the relaxation's first steps. No distortion of lower symmetry was looked for, except any that an order of spins or orbitals brings, so the crystal may be unstable against one.", "No lower state came from starting with parallel or opposed spins."]}, "run_times": {"relaxation_and_ground_state": ["The learned potential PET-OMat, first guess at the structure, which DFT may not use (12 atoms): 16 s on 4 vCPUs (AMD EPYC).", "Our DFT code, r²SCAN single point, 4 runs (12 atoms): from 42 s (108 k-points, light settings) to 2.0 min (36 k-points, spin-polarised) on 4 vCPUs (Intel Xeon), summing to 4.7 min.", "Our DFT code, r²SCAN single point, 21 runs (12 atoms): from 19 s to 59 s (both of those: 108 k-points, spin-polarised, light settings) on 16 vCPUs, summing to 11 min.", "Our DFT code, r²SCAN relaxation, 7 runs (12 atoms): from 30 s (36 k-points, spin-polarised, 7 steps) to 95 s (96 k-points, spin-polarised, 7 steps) on 16 vCPUs, summing to 6.7 min.", "Our DFT code, r²SCAN single point with band energies (12 atoms, 108 k-points, bands at 204 k-points): 33 s on 16 vCPUs (AMD EPYC).", "Our DFT code, r²SCAN single point with density of states (12 atoms, 54 k-points, 432-point k-mesh for the density of states): 14 s on 16 vCPUs (AMD EPYC).", "Our DFT code, r²SCAN+SOC single point with density of states (12 atoms, 54 k-points, 432-point k-mesh for the density of states): 3.1 min on 16 vCPUs (Intel Xeon).", "Together these used 6.1 vCPU-hours."]}}